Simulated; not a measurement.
{"formula": "BaBi2S4", "space_group": "Cmcm", "property": "electric field gradients and quadrupole couplings", "method": {"name": "r²SCAN+rVV10", "program": "dft", "known_error": "In our tests on 74 crystals, 83 quadrupole couplings of various elements lay typically 10% from the measured ones, and within 25% four times in five, though small ones can be far off."}, "notes": ["The gradients are for atoms at rest. Vzz is the tensor's principal value of largest size. A coupling is the size of eQVzz/h, for the isotope's tabulated quadrupole moment Q (Stone, IAEA, INDC(NDS)-0833, 2021, and for Bi arXiv:2503.19488). A site's number counts its element's sites in the structure's order. The gradients are calculated with harder PAW data than usual, which can change the gradients at elements other than Bi by about a tenth.", "Spin–orbit coupling is left out, which can move the gradients at and beside Bi. In our tests it moved some heavy elements' by next to nothing, and Bi's in Bi₂Se₃ by over half.", "The remaining notes are on the crystal's structure and ground state.", "The ground state's two gaps alone don't show whether spin–orbit coupling has inverted the bands.", "Without spin–orbit coupling, the gap in r²SCAN+rVV10 of a compound of Pb, Bi or Po can be far wider than the real one, as it is in PbTe and Bi₂Te₃.", "With spin–orbit coupling a gap in r²SCAN+rVV10 is usually too narrow, unless the bands are inverted, so it needn't be nearer the real one than the gap without."], "caution": "The crystal's structure or ground state is in some doubt; see the notes after the results.", "structure": {"cell": {"a": 4.101, "b": 13.447, "c": 13.808}, "sites": [["Ba", "4c", 0, 0.112, 0.25], ["Bi", "8f", 0, 0.3659, 0.0696], ["S", "4a", 0, 0, 0], ["S", "4c", 0, 0.4428, 0.25], ["S", "8f", 0, 0.2674, 0.6142]], "relaxed_in": "r²SCAN+rVV10", "starting_structure": "a calculated one from the Alexandria database"}, "values": {"sites": {"Ba": {"Vzz_1e21_V_per_m2": 7.6, "asymmetry": 0.08, "isotope": "137Ba", "quadrupole_coupling_size_MHz": 43.4, "highest_NQR_line_MHz": 21.7}, "Bi": {"Vzz_1e21_V_per_m2": -13.1, "asymmetry": 0.06, "Vzz_axis": "towards a neighbouring S", "isotope": "209Bi", "quadrupole_coupling_size_MHz": 134, "highest_NQR_line_MHz": 22.3}, "S1": {"Vzz_1e21_V_per_m2": -9.23, "asymmetry": 0.02, "isotope": "33S", "quadrupole_coupling_size_MHz": 15.5, "highest_NQR_line_MHz": 7.74}, "S2": {"Vzz_1e21_V_per_m2": 9.93, "asymmetry": 0.69, "isotope": "33S", "quadrupole_coupling_size_MHz": 16.7, "highest_NQR_line_MHz": 8.96}, "S3": {"Vzz_1e21_V_per_m2": -4.35, "asymmetry": 0.49, "isotope": "33S", "quadrupole_coupling_size_MHz": 7.31, "highest_NQR_line_MHz": 3.79}}}, "ground_state": {"method": "r²SCAN+rVV10", "program": "dft", "energy_above_hull_meV_per_atom": 32, "magnetic_order": "none"}, "notes_on_the_results": {"notes": ["Among the atoms of Bi, Vzz lies along 2 different directions.", "By Löwdin's projections, Bi's p orbital along the axis of Vzz holds 0.73 electrons, and the two across it 0.70 each on average. These counts move charge from anions to cations, so they compare only between sites with like neighbours, and to about 0.03 electron. In our tests an imbalance of under 0.2 electron followed the gradient poorly.", "The remaining notes are on the crystal's structure and ground state.", "The crystal lies 32 meV per atom above another structure of this formula, one from the Materials Project in space group P-6."]}, "run_times": {"this_property": ["r²SCAN+rVV10 single point with electric field gradients (14 atoms, 96 k-points, 800 eV cutoff): 1.7 min on 4 vCPUs (AMD EPYC).", "r²SCAN+rVV10 single point (14 atoms, 96 k-points): 26 s on 4 vCPUs (AMD EPYC).", "Together these used 8.6 vCPU-minutes."]}}